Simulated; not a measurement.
{"formula": "Ba2Cu3Si5", "space_group": "Ibam", "property": "electric field gradients and quadrupole couplings", "method": {"name": "r²SCAN", "program": "dft", "known_error": "In our tests on 74 crystals, 83 quadrupole couplings of various elements lay typically 10% from the measured ones, and within 25% four times in five, though small ones can be far off."}, "notes": ["The gradients are for atoms at rest. Vzz is the tensor's principal value of largest size. A coupling is the size of eQVzz/h, for the isotope's tabulated quadrupole moment Q (Stone, IAEA, INDC(NDS)-0833, 2021). A site's number counts its element's sites in the structure's order."], "caution": "Some of these results are doubtful; see the notes after them.", "values": {"sites": {"Ba": {"Vzz_1e21_V_per_m2": 3.51, "asymmetry": 0.67, "isotope": "137Ba", "quadrupole_coupling_size_MHz": 20.0, "highest_NQR_line_MHz": 10.7}, "Cu1": {"Vzz_1e21_V_per_m2": -0.56, "asymmetry": 0.28, "Vzz_axis": "along c", "isotope": "63Cu", "quadrupole_coupling_size_MHz": 2.96, "highest_NQR_line_MHz": 1.5}, "Cu2": {"Vzz_1e21_V_per_m2": -0.63, "asymmetry": 0.0, "Vzz_axis": "along b", "isotope": "63Cu", "quadrupole_coupling_size_MHz": 3.35, "highest_NQR_line_MHz": 1.67}, "Si1": {"Vzz_1e21_V_per_m2": -6.15, "asymmetry": 0.1}, "Si2": {"Vzz_1e21_V_per_m2": -3.53, "asymmetry": 0.24}, "Si3": {"Vzz_1e21_V_per_m2": -1.47, "asymmetry": 0.28}}}, "structure": {"cell": {"a": 10.423, "b": 12.151, "c": 6.007}, "sites": [["Ba", "8j", 0.2467, 0.3761, 0], ["Cu", "4a", 0, 0, 0.25], ["Cu", "8j", 0.1142, 0.6288, 0], ["Si", "4b", 0.5, 0, 0.25], ["Si", "8g", 0, 0.2443, 0.25], ["Si", "8j", 0.1257, 0.1238, 0]], "relaxed_in": "r²SCAN", "starting_structure": "a guess, made by putting other elements into a known structure and scaling its cell"}, "ground_state": {"method": "r²SCAN", "program": "dft", "energy_above_hull_meV_per_atom": 81, "magnetic_order": "none"}, "notes_on_the_results": {"notes": ["At Cu1, a coarser mesh of k-points changes the gradient by 14%.", "At Cu2, a coarser mesh of k-points changes the gradient by 11%.", "By Löwdin's projections, Cu1's d orbitals hold 9.71 electrons, and dxy + dx²−y² − (dxz + dyz)/2 − dz² is −0.01, with z along the axis of Vzz; Cu2's d orbitals hold 9.68 electrons, and dxy + dx²−y² − (dxz + dyz)/2 − dz² is +0.02, with z along the axis of Vzz. These counts move charge from anions to cations, so they compare only between sites with like neighbours, and to about 0.03 electron. A positive imbalance makes Vzz more positive, but uneven p orbitals, which aren't counted, often outweigh it.", "At Ba, Si1, Si2 and Si3, a coarser mesh of k-points may change the gradient by up to a quarter, or by 0.04 × 10²¹ V/m² where it is small.", "The remaining notes are on the crystal's structure and ground state.", "The crystal's relaxation began in space group C2/c with 20 atoms in the primitive cell, and ended within 0.03 Å of the higher symmetry of space group Ibam."]}, "run_times": {"this_property": ["r²SCAN single point with electric field gradients, 2 runs (20 atoms): 30 s (224 k-points) and 40 s (486 k-points) on 16 vCPUs.", "r²SCAN single point (20 atoms, 224 k-points): 20 s on 16 vCPUs (AMD EPYC).", "Together these used 24 vCPU-minutes."]}}